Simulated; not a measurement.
{"formula": "ScAg3Zn4", "space_group": "P4/mmm", "property": "electric field gradients and quadrupole couplings", "method": {"name": "r²SCAN", "program": "dft", "known_error": "In our tests on 74 crystals, 83 quadrupole couplings of various elements lay typically 10% from the measured ones, and within 25% four times in five, though small ones can be far off."}, "notes": ["The gradients are for atoms at rest. Vzz is the tensor's principal value of largest size. A coupling is the size of eQVzz/h, for the isotope's tabulated quadrupole moment Q (Stone, IAEA, INDC(NDS)-0833, 2021). A site's number counts its element's sites in the structure's order."], "caution": "Some of these results are doubtful; see the notes after them.", "values": {"sites": {"Sc": {"Vzz_1e21_V_per_m2": -0.92, "asymmetry": 0.0, "Vzz_axis": "along c", "isotope": "45Sc", "quadrupole_coupling_size_MHz": 4.87, "highest_NQR_line_MHz": 1.04}, "Ag1": {"Vzz_1e21_V_per_m2": -7.16, "asymmetry": 0.0}, "Ag2": {"Vzz_1e21_V_per_m2": 5.75, "asymmetry": 0.0}, "Ag3": {"Vzz_1e21_V_per_m2": 3.11, "asymmetry": 0.0}, "Zn": {"Vzz_1e21_V_per_m2": -0.95, "asymmetry": 0.41, "isotope": "67Zn", "quadrupole_coupling_size_MHz": 2.79, "highest_NQR_line_MHz": 0.813}}}, "structure": {"cell": {"a": 4.471, "c": 6.48}, "sites": [["Sc", "1a", 0, 0, 0], ["Ag", "1b", 0, 0, 0.5], ["Ag", "1c", 0.5, 0.5, 0], ["Ag", "1d", 0.5, 0.5, 0.5], ["Zn", "4i", 0, 0.5, 0.2627]], "relaxed_in": "r²SCAN", "starting_structure": "a calculated one from the Alexandria database"}, "ground_state": {"method": "r²SCAN", "program": "dft", "energy_above_hull_meV_per_atom": 80, "magnetic_order": "none"}, "notes_on_the_results": {"notes": ["At Ag1, Ag2, Ag3 and Zn, a coarser mesh of k-points may change the gradient by up to a quarter, or by 0.04 × 10²¹ V/m² where it is small.", "The remaining notes are on the crystal's structure and ground state.", "The crystal's relaxation began in space group Pmma with 16 atoms in the primitive cell, and ended within 0.03 Å of the higher symmetry of space group P4/mmm."]}, "run_times": {"this_property": ["r²SCAN single point with electric field gradients (8 atoms, 2,916 k-points): 23 s on 16 vCPUs (Intel Xeon).", "r²SCAN single point with electric field gradients (8 atoms, 1,372 k-points): 47 s on 4 vCPUs (Intel Xeon).", "Together these used 9.3 vCPU-minutes."]}}